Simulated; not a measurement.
{"series": "The ions of HfH₄₋ₙ(vinyl)ₙ, in the gas", "what_changes": "the number of H ligands that vinyl replaces, n", "about": "These values are gathered from the members' own records, and the series may have further members that aren't given here. A pair of members is compared in the methods that have both. The methods disagree on it if two put it in opposite orders, each by more than any stated margin, and it's otherwise too close to tell if one is within that margin. Signs are counted likewise. A percentage is null where the mean size is within the margin. Agreement between methods doesn't show that they're right.", "quantities": [{"quantity": "the vertical ionisation energy, in eV", "methods_and_checks": ["Single points in PySCF, in a triple-zeta basis with diffuse functions (quadruple zeta for CCSD(T)), on ωB97X-D3(BJ) structures, with a shared spin–orbit shift and, unless the value is vertical, zero-point energy. A member may never have been made. The check that follows covers only the members that are marked as within it. On 24 measured vertical ionisation energies of transition metals' compounds (d⁰ and d¹⁰ halides and oxides, metallocenes and two carbonyls), ωB97M-V is off by a mean of 0.22 eV (2.3%), which passes the limit of 5% that was set beforehand, as do its trends."], "members": [{"member": "HfH4", "ωB97M-V": 11.0, "PBE0-D3(BJ)": 10.69, "r²SCAN-D4": 10.56, "B2GP-PLYP-D3(BJ)": 11.01, "CCSD(T)": 11.13}, {"member": "HfH(vinyl)3", "note": "HfH(vinyl)3 has 3 further Hf–C contacts at a bonding distance (2.61 Å) and 3 further Hf–H contacts at a bonding distance (2.36, 2.37 Å).", "ωB97M-V": 9.66, "PBE0-D3(BJ)": 9.29, "r²SCAN-D4": 9.02, "B2GP-PLYP-D3(BJ)": 9.49, "CCSD(T)": 9.64}, {"member": "Hf(vinyl)4", "ωB97M-V": 9.41, "PBE0-D3(BJ)": 8.93, "r²SCAN-D4": 8.65, "B2GP-PLYP-D3(BJ)": 9.26, "CCSD(T)": 9.32}], "agreement": {"margin": 0.05, "all methods": {"on_each_member's_sign": {"agree": 3, "disagree": 0}, "on_each_pair's_order": {"agree": 3, "disagree": 0}}, "PBE0-D3(BJ) against ωB97M-V": {"on_each_member's_sign": {"agree": 3, "disagree": 0}, "on_each_pair's_order": {"agree": 3, "disagree": 0}, "mean_difference": -0.387, "mean_absolute_difference_as_percent_of_the_mean_size": 3.9, "mean_absolute_difference_in_changes_between_members_as_percent_of_their_mean_size": 10.7}, "r²SCAN-D4 against ωB97M-V": {"on_each_member's_sign": {"agree": 3, "disagree": 0}, "on_each_pair's_order": {"agree": 3, "disagree": 0}, "mean_difference": -0.613, "mean_absolute_difference_as_percent_of_the_mean_size": 6.1, "mean_absolute_difference_in_changes_between_members_as_percent_of_their_mean_size": 20.1}, "B2GP-PLYP-D3(BJ) against ωB97M-V": {"on_each_member's_sign": {"agree": 3, "disagree": 0}, "on_each_pair's_order": {"agree": 3, "disagree": 0}, "mean_difference": -0.103, "mean_absolute_difference_as_percent_of_the_mean_size": 1.1, "mean_absolute_difference_in_changes_between_members_as_percent_of_their_mean_size": 11.3}, "CCSD(T) against ωB97M-V": {"on_each_member's_sign": {"agree": 3, "disagree": 0}, "on_each_pair's_order": {"agree": 3, "disagree": 0}, "mean_difference": 0.00667, "mean_absolute_difference_as_percent_of_the_mean_size": 0.8, "mean_absolute_difference_in_changes_between_members_as_percent_of_their_mean_size": 13.8}}}, {"quantity": "the adiabatic ionisation energy, in eV", "methods_and_checks": ["Single points in PySCF, in a triple-zeta basis with diffuse functions (quadruple zeta for CCSD(T)), on ωB97X-D3(BJ) structures, with a shared spin–orbit shift and, unless the value is vertical, zero-point energy. A member may never have been made. Each ion has the lowest form that any start reached. Other isomers weren't searched for, and may lie lower. The check that follows covers only the members that are marked as within it. On 23 measured adiabatic ionisation energies of transition metals' compounds (small oxides, carbonyls, Cp compounds and three monofluorides), ωB97M-V is off by a mean of 0.22 eV (2.9%), which passes the limit of 5% that was set beforehand, as do its trends."], "members": [{"member": "HfH4", "note": "HfH4⁺ has 1 new H–H contact at a bonding distance (0.77 Å). So this value isn't comparable with an intact ion's.", "ωB97M-V": 8.96, "PBE0-D3(BJ)": 8.85, "r²SCAN-D4": 8.86, "B2GP-PLYP-D3(BJ)": 8.86, "CCSD(T)": 8.93}, {"member": "HfH(vinyl)3", "note": "HfH(vinyl)3 has 3 further Hf–C contacts at a bonding distance (2.61 Å) and 3 further Hf–H contacts at a bonding distance (2.36, 2.37 Å). HfH(vinyl)3⁺ has 1 stretched or broken Hf–H bond (2.91 Å) and 1 new C–H contact at a bonding distance (1.10 Å). So this value isn't comparable with an intact ion's.", "ωB97M-V": 6.53, "PBE0-D3(BJ)": 6.36, "r²SCAN-D4": 6.38, "B2GP-PLYP-D3(BJ)": 6.54, "CCSD(T)": 6.65}, {"member": "Hf(vinyl)4", "note": "Hf(vinyl)4⁺ has 1 new Hf–C contact at a bonding distance (2.36 Å), 2 new Hf–H contacts at a bonding distance (2.18, 2.19 Å) and 1 new C–C contact at a bonding distance (1.43 Å). So this value isn't comparable with an intact ion's.", "ωB97M-V": 5.6, "PBE0-D3(BJ)": 5.32, "r²SCAN-D4": 5.37, "B2GP-PLYP-D3(BJ)": 5.62, "CCSD(T)": 5.73}], "agreement": {"margin": 0.05, "all methods": {"on_each_member's_sign": {"agree": 3, "disagree": 0}, "on_each_pair's_order": {"agree": 3, "disagree": 0}}, "PBE0-D3(BJ) against ωB97M-V": {"on_each_member's_sign": {"agree": 3, "disagree": 0}, "on_each_pair's_order": {"agree": 3, "disagree": 0}, "mean_difference": -0.187, "mean_absolute_difference_as_percent_of_the_mean_size": 2.7, "mean_absolute_difference_in_changes_between_members_as_percent_of_their_mean_size": 5.1}, "r²SCAN-D4 against ωB97M-V": {"on_each_member's_sign": {"agree": 3, "disagree": 0}, "on_each_pair's_order": {"agree": 3, "disagree": 0}, "mean_difference": -0.16, "mean_absolute_difference_as_percent_of_the_mean_size": 2.3, "mean_absolute_difference_in_changes_between_members_as_percent_of_their_mean_size": 3.9}, "B2GP-PLYP-D3(BJ) against ωB97M-V": {"on_each_member's_sign": {"agree": 3, "disagree": 0}, "on_each_pair's_order": {"agree": 3, "disagree": 0}, "mean_difference": -0.0233, "mean_absolute_difference_as_percent_of_the_mean_size": 0.6, "mean_absolute_difference_in_changes_between_members_as_percent_of_their_mean_size": 3.6}, "CCSD(T) against ωB97M-V": {"on_each_member's_sign": {"agree": 3, "disagree": 0}, "on_each_pair's_order": {"agree": 3, "disagree": 0}, "mean_difference": 0.0733, "mean_absolute_difference_as_percent_of_the_mean_size": 1.3, "mean_absolute_difference_in_changes_between_members_as_percent_of_their_mean_size": 4.8}}}, {"quantity": "the adiabatic electron affinity, in eV", "methods_and_checks": ["Single points in PySCF, in a triple-zeta basis with diffuse functions (quadruple zeta for CCSD(T)), on ωB97X-D3(BJ) structures, with a shared spin–orbit shift and, unless the value is vertical, zero-point energy. A member may never have been made. Each ion has the lowest form that any start reached. Other isomers weren't searched for, and may lie lower. The check that follows covers only the members that are marked as within it. On 36 measured adiabatic electron affinities of transition metals' compounds (mostly oxides and carbonyls, with only two halides), ωB97M-V is off by a mean of 0.20 eV (9.8%), which passes the limit of 12% that was set beforehand, as do its trends."], "members": [{"member": "HfH4", "note": "It's within the check.", "ωB97M-V": 0.5, "PBE0-D3(BJ)": 0.51, "r²SCAN-D4": 0.58, "B2GP-PLYP-D3(BJ)": 0.39, "CCSD(T)": 0.47}, {"member": "HfH(vinyl)3", "note": "HfH(vinyl)3 has 3 further Hf–C contacts at a bonding distance (2.61 Å) and 3 further Hf–H contacts at a bonding distance (2.36, 2.37 Å). HfH(vinyl)3⁻ has 2 stretched or broken Hf–H bonds (3.27, 3.42 Å). So this value isn't comparable with an intact ion's.", "ωB97M-V": 0.24, "PBE0-D3(BJ)": 0.43, "r²SCAN-D4": 0.51, "B2GP-PLYP-D3(BJ)": 0.27, "CCSD(T)": 0.32}, {"member": "Hf(vinyl)4", "ωB97M-V": 0.27, "PBE0-D3(BJ)": 0.55, "r²SCAN-D4": 0.59, "B2GP-PLYP-D3(BJ)": 0.32, "CCSD(T)": 0.36}], "agreement": {"margin": 0.05, "all methods": {"on_each_member's_sign": {"agree": 3, "disagree": 0}, "on_each_pair's_order": {"agree": 1, "disagree": 0, "too_close_to_tell": 2}}, "PBE0-D3(BJ) against ωB97M-V": {"on_each_member's_sign": {"agree": 3, "disagree": 0}, "on_each_pair's_order": {"agree": 1, "disagree": 0, "too_close_to_tell": 2}, "mean_difference": 0.16, "mean_absolute_difference_as_percent_of_the_mean_size": 47.5, "mean_absolute_difference_in_changes_between_members_as_percent_of_their_mean_size": 103.8}, "r²SCAN-D4 against ωB97M-V": {"on_each_member's_sign": {"agree": 3, "disagree": 0}, "on_each_pair's_order": {"agree": 1, "disagree": 0, "too_close_to_tell": 2}, "mean_difference": 0.223, "mean_absolute_difference_as_percent_of_the_mean_size": 66.3, "mean_absolute_difference_in_changes_between_members_as_percent_of_their_mean_size": 92.3}, "B2GP-PLYP-D3(BJ) against ωB97M-V": {"on_each_member's_sign": {"agree": 3, "disagree": 0}, "on_each_pair's_order": {"agree": 2, "disagree": 0, "too_close_to_tell": 1}, "mean_difference": -0.01, "mean_absolute_difference_as_percent_of_the_mean_size": 18.8, "mean_absolute_difference_in_changes_between_members_as_percent_of_their_mean_size": 61.5}, "CCSD(T) against ωB97M-V": {"on_each_member's_sign": {"agree": 3, "disagree": 0}, "on_each_pair's_order": {"agree": 2, "disagree": 0, "too_close_to_tell": 1}, "mean_difference": 0.0467, "mean_absolute_difference_as_percent_of_the_mean_size": 19.8, "mean_absolute_difference_in_changes_between_members_as_percent_of_their_mean_size": 46.2}}}, {"quantity": "the peak of the total cross section for ionisation by electrons, in Å²", "methods_and_checks": ["The binary-encounter-Bethe (BEB) model, on PySCF's Hartree–Fock orbitals with its threshold moved to DFT's ionisation energy, or on G₀W₀'s levels from ωB97X-D3(BJ). Both have core potentials beyond Ne. On 1 measured peak cross section of a transition metal's compound, BEB on Hartree–Fock's levels is off by 0.30 Å² (2.0%), but that is too few to judge."], "members": [{"member": "HfH4", "BEB on Hartree–Fock's levels": 6.94, "BEB on G₀W₀'s levels": 6.92}, {"member": "HfH(vinyl)3", "note": "HfH(vinyl)3 has 3 further Hf–C contacts at a bonding distance (2.61 Å) and 3 further Hf–H contacts at a bonding distance (2.36, 2.37 Å).", "BEB on Hartree–Fock's levels": 19.4, "BEB on G₀W₀'s levels": 21.7}, {"member": "Hf(vinyl)4", "BEB on Hartree–Fock's levels": 24.5, "BEB on G₀W₀'s levels": 26.9}], "agreement": {"BEB on G₀W₀'s levels against BEB on Hartree–Fock's levels": {"on_each_member's_sign": {"agree": 3, "disagree": 0}, "on_each_pair's_order": {"agree": 3, "disagree": 0}, "mean_difference": 1.56, "mean_absolute_difference_as_percent_of_the_mean_size": 9.3, "mean_absolute_difference_in_changes_between_members_as_percent_of_their_mean_size": 13.8}}}, {"quantity": "the mean static electronic polarisability, in Å³", "methods_and_checks": ["ωB97M-V without its VV10 term, in PySCF, with all electrons in x2c-TZVPPall and diffuse functions. The polarisability is the electronic part alone, from the dipole in small static fields. The check that follows covers only the members that are marked as within it. On 16 measured polarisabilities (of hydrides, halides, three metallocenes and OsO4), ωB97M-V is off by a mean of 0.31 Å³ (3.6%), which passes the limit of 6% that was set beforehand, as do its trends."], "members": [{"member": "HfH4", "ωB97M-V": 7.09}, {"member": "HfH(vinyl)3", "note": "HfH(vinyl)3 has 3 further Hf–C contacts at a bonding distance (2.61 Å) and 3 further Hf–H contacts at a bonding distance (2.36, 2.37 Å).", "ωB97M-V": 17.2}, {"member": "Hf(vinyl)4", "ωB97M-V": 20.7}]}]}